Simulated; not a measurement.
{"material": "amorphous Al₈₆Ti₁₄ oxide", "nominal_atomic_percent": {"Al": 33.46, "O": 61.09, "Ti": 5.45}, "how_its_cells_were_made": "The learned potential PET-MAD-S 1.6 cooled 6 melts of about 102 atoms (starting temperature 3000 to 3500 K) at 66 to 78 K/ps, with its pressure corrected to DFT's, to 45% of their starting temperature, and then to 300 K in a few ps. VASP, in r²SCAN+rVV10 without spin, then relaxed each glass's atoms and volume at 0 K. Springs kept the hot anions from pairing. So fast a quench leaves more disorder than a real glass has, and the composition may really crystallise or unmix.", "cell": "Number 3 of 6. One cell's values scatter about the glass's.", "atoms_in_the_cell": {"Al": 34, "O": 63, "Ti": 6}, "structure": {"method": "A learned potential's quench, last relaxed in r²SCAN+rVV10 by our DFT code.", "cubic_cell_side_angstrom": 10.237, "positions_angstrom": {"Al": [[8.78, 4.82, 2.22], [0.44, 3.44, 0.46], [8.66, 5.56, 9.55], [10.08, 2.59, 5.99], [3.08, 4.92, 9.8], [2.95, 7.14, 3.32], [0.47, 7.86, 3.79], [3.63, 3.7, 3.15], [1.19, 1.47, 8.82], [1.81, 6.81, 6.09], [9.02, 0.22, 7.57], [6.55, 1.87, 8.14], [5.6, 4.82, 9.38], [5.46, 3.2, 5.76], [2.01, 9.47, 7.57], [0.61, 2.79, 3.34], [4.65, 7.94, 6.67], [4.73, 6.47, 1.49], [7.44, 4.71, 6.94], [5.14, 2.44, 0.79], [6.94, 9.88, 1.18], [6.8, 2.6, 3.0], [3.72, 4.83, 6.72], [0.58, 4.45, 7.87], [3.83, 1.33, 6.87], [1.9, 7.7, 0.71], [7.86, 2.55, 0.12], [7.51, 7.85, 6.18], [6.53, 7.7, 9.25], [8.99, 7.93, 0.93], [8.8, 0.27, 4.37], [9.91, 7.74, 8.41], [9.37, 5.3, 5.18], [0.09, 0.43, 1.56]], "O": [[3.03, 6.37, 0.47], [2.78, 0.83, 8.47], [4.08, 7.99, 2.3], [9.13, 3.71, 9.81], [8.46, 5.71, 3.68], [8.08, 1.24, 8.75], [7.2, 5.17, 8.64], [5.68, 6.46, 10.21], [3.01, 9.06, 0.25], [0.15, 9.51, 4.51], [2.22, 8.08, 4.62], [5.55, 9.99, 2.39], [9.05, 1.1, 6.02], [3.67, 8.72, 7.96], [1.56, 4.11, 9.53], [4.13, 5.22, 8.43], [0.07, 3.98, 2.04], [6.22, 3.0, 9.54], [2.23, 2.92, 2.65], [8.86, 6.03, 0.99], [0.43, 10.24, 8.21], [8.85, 9.84, 0.95], [3.59, 0.25, 3.68], [5.22, 0.77, 7.96], [0.37, 8.02, 10.15], [4.06, 4.1, 4.83], [5.96, 9.28, 9.9], [3.8, 5.58, 2.97], [0.6, 1.67, 0.26], [0.74, 2.62, 7.58], [4.01, 3.06, 7.06], [6.2, 7.74, 7.49], [9.28, 4.14, 6.76], [8.27, 7.53, 9.44], [6.29, 7.04, 4.81], [10.03, 5.93, 8.51], [9.3, 7.94, 2.75], [4.15, 1.0, 0.53], [7.69, 3.52, 1.76], [7.79, 8.91, 4.67], [8.21, 6.21, 6.24], [6.58, 3.79, 4.33], [4.38, 4.09, 0.45], [9.71, 1.36, 2.94], [8.74, 8.74, 7.26], [1.19, 7.92, 7.35], [6.16, 6.01, 2.58], [0.42, 6.49, 4.99], [7.18, 8.14, 1.63], [5.71, 5.0, 6.3], [2.61, 0.13, 6.15], [1.47, 7.24, 2.38], [5.1, 9.14, 5.49], [6.89, 2.95, 6.85], [7.21, 1.1, 3.89], [1.63, 10.06, 2.28], [9.93, 3.69, 4.55], [3.66, 6.6, 6.05], [5.05, 2.75, 2.54], [4.98, 1.52, 5.4], [1.18, 1.8, 4.86], [6.81, 1.42, 1.05], [1.87, 5.11, 6.83]], "Ti": [[1.81, 0.15, 4.43], [5.47, 0.13, 4.3], [4.27, 9.94, 9.31], [7.51, 7.4, 3.29], [5.56, 5.43, 4.29], [3.69, 9.9, 1.92]]}}, "density": {"method": "The volume that VASP's r²SCAN+rVV10 gave after the learned potential's quench.", "known_error": "It was 4% from the measured density (root mean square) in 45 oxide glasses and dense films.", "g_per_cm3": 3.42}, "thermal_conductivity": {"method": "Calculated by the harmonic theory of Allen and Feldman, in r²SCAN+rVV10 without spin, by our plane-wave PAW DFT code. That relaxed the cell's atoms again at its volume, to 0.003 eV/Å, and found its force constants by perturbation theory, at 500 eV and Γ. They were interpolated to 4×4×4 wavevectors, with the long-ranged forces of the Born charges. A mode's diffusivity sums its couplings to the others by the heat flux, and we gave that sum's delta function a Gaussian's standard deviation of 1.5 meV, which is four spacings of the lower half of the modes. The modes have Bose–Einstein statistics, and the structure is frozen at every temperature. Anharmonicity, the long free paths of sound waves, any electrons' heat and a film's interfaces are left out.", "known_error": "It usually reads low, and it failed its check on films. For about 55 bulk oxide glasses at room temperature, it gave a median 0.8 of the measured value, and 0.65 to 1.1 for eight in ten. About a quarter of those were measured as diffusivities, which we multiplied by our own heat capacities. For 19 oxide and nitride films the median was 0.8 too, but that range was 0.5 to 1.6, and it predicted the changes between one laboratory's films no better than assuming none. In–Zn and In–Ga–Zn oxides read 0.45 to 0.75, and no oxide of Hf or Zr could be checked. Other temperatures are nearly unchecked, and the cold values can be much lower still, as Si₃N₄'s was at 100 K.", "cautions": ["Some of these results are doubtful; see the notes after them."], "at_300_k_w_per_m_k": 1.6, "along_x_y_and_z_at_300_k_w_per_m_k": [1.57, 1.64, 1.58], "by_temperature_w_per_m_k": {"100 K": 0.571, "150 K": 0.938, "200 K": 1.23, "250 K": 1.44, "300 K": 1.6, "400 K": 1.8, "500 K": 1.91, "600 K": 1.98}, "notes_on_the_results": {"cautions": ["In this cell, halving or doubling the Gaussian changes the value at 100 K by 15%."]}}, "dielectric_response": {"method": "Perturbation theory in r²SCAN+rVV10 by our DFT code, on a shifted 2×2×2 mesh, with the ions' part from the harmonic modes at Γ. One soft mode can dominate that part in a cell.", "known_error": "These weren't themselves checked against measurements. In 356 oxide cells both constants were a median 2% above those of a method in VASP, whose static constant erred by about 25% against measured oxides. That one was 1.6 to 1.8 times too high for five of nine films with much La or Zr, and only 0.4 to 0.6 of the four highest measured constants, those of Nb₂O₅, SrTa₂O₆, LaLuO₃ and a bismuth borate.", "electronic_dielectric_constant": 3.33, "static_dielectric_constant": 9.9, "mean_born_charges_e": {"Al": 2.91, "O": -1.98, "Ti": 4.31}}, "run_times": ["r²SCAN+rVV10 relaxation, perturbation theory with a field and Allen–Feldman sums in our DFT code (103 atoms): 337 s on 16 vCPUs (AMD EPYC)."]}